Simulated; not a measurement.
{"formula": "CdC10N2H8I2", "space_group": "Cmmm", "property": "surface energy and band edges", "of": {"face": "(0 6 1)", "termination": "2 H (out of CdC2N2H4), with 2 H at 0.09 Å, half a plane of C8I2 at 0.89 Å, CdC2N2H2 (out of CdC2N2H4) at 1.91 Å and 2 H at 2.02 Å beneath it as cut"}, "method": {"name": "r²SCAN+rVV10 on a slab, with HSE06 for the band edges that are marked so", "program": "dft", "known_error": "In our tests on ten faces, ionisation energies were on average 0.4 eV off in HSE06 and 0.8 in r²SCAN, and up to 1.1 and 1.7 too low (MgO), and seven faces' affinities 0.3 and 0.4 eV off on average, and up to 0.9 and 1.2; the surface energy is untested."}, "notes": ["The band edges are the crystal's own, and leave out the face's states in the gap.", "Layers, chains or molecules can stay where the learned potential left them, with forces under the limit, so the outer atoms' moves are unsure.", "The cut isn't flat, but goes round some atoms.", "The cut breaks 1.2 Cd–I (2.99 Å) bonds per nm², for the two new faces together.", "The slab is bare and stoichiometric. A learned potential (PET-OMat) chose its cut and starting positions, from which r²SCAN+rVV10 relaxed it, with its middle held. A reconstruction may have been missed.", "The remaining notes are on the crystal's structure and ground state.", "The gap in r²SCAN+rVV10 is typically 20 to 30% too narrow, by our tests.", "With spin–orbit coupling a gap in r²SCAN+rVV10 is usually too narrow, so it needn't be nearer the real one than the gap without."], "values": {"surface_energy_J_per_m2": 0.16, "ionisation_energy_eV": 5.34, "electron_affinity_eV": 3.46, "ionisation_energy_hse06_eV": 5.65, "electron_affinity_hse06_eV": 3.11, "gap_at_face_eV": 1.76, "empty_surface_states_below_conduction_bottom_eV": 0.12, "tensile_surface_stress_averaged_over_directions_N_per_m": -0.1, "outer_atoms_move_out_from_slab_middle_A": {"H": -0.27}}, "structure": {"cell": {"a": 11.78, "b": 13.044, "c": 4.134}, "sites": [["N", "4g", 0.1993, 0, 0], ["H", "8p", 0.0841, 0.3344, 0], ["H", "8p", 0.2077, 0.1576, 0], ["Cd", "2a", 0, 0, 0], ["C", "4g", 0.4373, 0, 0], ["C", "8p", 0.1249, 0.4087, 0], ["C", "8p", 0.2422, 0.4122, 0], ["I", "4j", 0, 0.1659, 0.5]], "relaxed_in": "r²SCAN+rVV10", "starting_structure": "a measured one from the Crystallography Open Database", "slab": {"atoms": 207, "thickness_A": 17.3, "surface_cell": {"a": 11.78, "b": 15.2, "gamma": 112.8}}}, "ground_state": {"method": "r²SCAN+rVV10", "program": "dft", "energy_above_hull_meV_per_atom": 194, "magnetic_order": "none"}, "notes_on_the_results": {"notes": ["The values leave out spin–orbit coupling, which takes the crystal's gap from 1.88 to 1.78 eV, and can move both band edges."]}, "run_times": {"this_property": ["The learned potential PET-OMat, first guess at the structure, which DFT may not use (23 atoms): 7 s on 4 vCPUs (AMD EPYC).", "The learned potential PET-OMat, screening and relaxations of candidate slabs, 4 runs: from 16 s (at most 128 atoms) to 9.2 min (at most 128 atoms, 12 faces) on 16 vCPUs (Intel Xeon), summing to 20 min.", "r²SCAN+rVV10 relaxation in a fixed cell, 6 runs (cell with vacuum): from 27 s (46 atoms, 8 k-points, 6 steps) to 3.1 min (207 atoms, 4 k-points, 17 steps) on 16 vCPUs, summing to 8.1 min.", "r²SCAN+rVV10 single point, 9 runs: from 9 s (46 atoms, 10 k-points, cell with vacuum) to 2.6 min (207 atoms, 4 k-points, cell with vacuum) on 16 vCPUs, summing to 6.3 min.", "r²SCAN+rVV10 single point, 3 runs: from 19 s (23 atoms, 63 k-points) to 49 s (46 atoms, 6 k-points, cell with vacuum) on 4 vCPUs (Intel Xeon), summing to 88 s.", "r²SCAN+rVV10 single point with band energies, 3 runs (cell with vacuum): from 31 s (69 atoms, 10 k-points, bands at 21 k-points) to 2.8 min (207 atoms, 4 k-points, bands at 10 k-points) on 16 vCPUs (Intel Xeon), summing to 5.2 min.", "r²SCAN+rVV10 single point with band energies, 2 runs (23 atoms, bands at 1 k-point): 16 s (45 k-points) and 18 s (32 k-points) on 4 vCPUs (Intel Xeon).", "HSE06 single point with band energies (23 atoms, 32 k-points, bands at 2 k-points): 23 s on 16 vCPUs (AMD EPYC).", "HSE06 single point, 3 runs (cell with vacuum): from 47 s (46 atoms, 6 k-points) to 2.5 min (138 atoms, 2 k-points) on 16 vCPUs, summing to 5.5 min.", "Together these used 12 vCPU-hours.", "These runs were for 3 cuts of its faces together."]}}